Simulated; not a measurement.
{"formula": "TbPt2Sn", "space_group": "P6_3/mmc", "property": "surface energy and work function", "of": {"face": "(1 0 -1 3)", "termination": "half a plane of Sn, with TbPt2 at 1.00 Å beneath it as cut"}, "method": {"name": "r²SCAN on a slab", "program": "our DFT code", "known_error": "In our r²SCAN tests, work functions were 0.2 eV too low on average and up to 0.7 (37 faces of 16 crystals), and five elements' mean surface energies within 21% of measurement; compounds' are untested."}, "notes": ["The surface stress is rough: in our test on one face of a metal, it went from 0.8 to 1.9 N/m with the mesh and the thickness.", "The cut leaves half of one plane on each side, and a face that ends in a whole plane can have very different values.", "The cut breaks 14.8 Tb–Pt (3.00 to 3.08 Å), 13.4 Tb–Sn (3.47 Å), 7.4 Pt–Pt (2.94 to 3.07 Å) and 7.4 Pt–Sn (2.74 Å) bonds per nm², for the two new faces together.", "The slab is bare and stoichiometric. A learned potential (PET-OMat) chose its cut and starting positions, from which r²SCAN relaxed it. A reconstruction may have been missed, and no other thickness was tried.", "The values leave out spin–orbit coupling.", "The remaining notes are on the crystal's structure and ground state.", "Tb is calculated as trivalent, with its 4f electrons held in the core, so their moment and levels are left out. Its PAW file is pslibrary's, regenerated with an added f projector that was set by agreement with VASP.", "The ground state's values with spin–orbit coupling are our DFT code's without it, plus the changes that VASP finds in r²SCAN, since our DFT code can't add it with our PAW files that hold 4f electrons in the core."], "caution": "The crystal's structure or ground state is in some doubt; see the notes after the results.", "structure": {"cell": {"a": 4.529, "c": 9.1}, "sites": [["Tb", "2c", "1/3", "2/3", 0.25], ["Pt", "4f", "1/3", "2/3", 0.5885], ["Sn", "2a", 0, 0, 0]], "relaxed_in": "r²SCAN", "starting_structure": "a calculated one from the Materials Project", "slab": {"atoms": 80, "thickness_A": 12.0, "surface_cell": {"a": 4.53, "b": 29.75, "gamma": 90.0}}}, "values": {"surface_energy_J_per_m2": 1.28, "work_function_eV": 3.85, "tensile_surface_stress_averaged_over_directions_N_per_m": 1.1, "outer_atoms_move_out_from_slab_middle_A": {"Sn": -0.17}}, "ground_state": {"method": "r²SCAN", "program": "our DFT code", "energy_above_hull_meV_per_atom": 0, "magnetic_order_without_4f_moments": "none"}, "notes_on_the_results": {"notes": ["Another cut of this face gives 1.29 J/m², as the mean of its two sides.", "The remaining notes are on the crystal's structure and ground state.", "Learned potentials relaxed some other structures of this formula and put them higher, and DFT didn't calculate them, so one may still be lower."]}, "run_times": {"this_property": ["The learned potential PET-OMat, first guess at the structure, which DFT may not use (8 atoms): 7 s on 4 vCPUs (AMD EPYC).", "The learned potential PET-OMat, screening and relaxations of candidate slabs, 3 runs (at most 112 atoms): from 25 s (1 face) to 3.9 min (13 faces) on 16 vCPUs (AMD EPYC), summing to 5.2 min.", "Our DFT code, r²SCAN relaxation in a fixed cell, 6 runs (cell with vacuum): from 18 s (16 atoms, 64 k-points, 5 steps) to 4.4 min (80 atoms, 16 k-points, 6 steps) on 16 vCPUs (AMD EPYC), summing to 10 min.", "Our DFT code, r²SCAN single point, 9 runs: from 17 s (16 atoms, 144 k-points, cell with vacuum) to 2.3 min (40 atoms, 48 k-points, cell with vacuum) on 16 vCPUs, summing to 11 min.", "Our DFT code, r²SCAN single point, 2 runs (8 atoms): 15 s (1,152 k-points) and 62 s (1,224 k-points) on 4 vCPUs (Intel Xeon).", "Together these used 7.0 vCPU-hours.", "These runs were for 6 cuts of its faces together."]}}